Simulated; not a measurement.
{"formula": "Ni6ZnAl8", "space_group": "R-3", "property": "Bader charges", "method": {"name": "r²SCAN, with Bader's analysis of the density", "program": "our DFT code", "known_error": "In our tests on over 100 crystals, our DFT code's and VASP's mean charges of an element differed by 0.01 e in the median, and by about 0.3 e at most, in perchlorates, where our DFT code's match a calculation with all the electrons."}, "notes": ["Sites are numbered by element in the order of the structure's list, and are given only where an element's atoms differ by 0.05 e or more.", "A Bader charge is not an oxidation state: in a salt it's usually smaller, and in an alloy it also counts how the atoms share the space.", "Our own script averages the atoms' charges, and gives any maximum of the density on a bond between two like atoms of a non-metal or metalloid to those atoms.", "Electrons between the atoms, as in an electride, count as an atom's unless the density has a maximum there."], "structure": {"cell": {"a": 6.931, "c": 14.621}, "sites": [["Ni", "18f", 0.0003, 0.3353, 0.9507], ["Zn", "3a", 0, 0, 0], ["Al", "6c", 0, 0, 0.3331], ["Al", "18f", 0.001, 0.3319, 0.1168]], "relaxed_in": "r²SCAN", "starting_structure": "a calculated one from the Alexandria database"}, "values": {"mean_charges_e": {"Ni": -2.36, "Zn": 0.13, "Al": 1.75}, "charges_of_unlike_sites_e": {"Al1": 1.84, "Al2": 1.73}, "mean_basin_volumes_Å3": {"Ni": 21.7, "Zn": 12.9, "Al": 7.4}}, "ground_state": {"method": "r²SCAN", "program": "our DFT code", "energy_above_hull_meV_per_atom": 33, "magnetic_order": "none"}, "run_times": {"this_property": ["Our DFT code, r²SCAN single point with Bader charges (15 atoms, 484 k-points): 23 s on 16 vCPUs (AMD EPYC)."]}}